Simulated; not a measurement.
{"formula": "La3Cu2AmO8", "space_group": "P4mm", "property": "electric field gradients and quadrupole couplings", "method": {"name": "r²SCAN+U (U = 3 eV on Cu)", "program": "dft", "known_error": "In our tests on 74 crystals, none a known magnet or with a U, 83 quadrupole couplings lay typically 10% from the measured ones, but small ones can be far off, and in four salts with nearly degenerate d orbitals Fe's Mössbauer splittings were mostly 1.6 to 3 times too large."}, "notes": ["Spin–orbit coupling is left out, which can move the gradients at and beside Am. In our tests it moved some heavy elements' by next to nothing, and Bi's in Bi₂Se₃ by over half.", "The gradients are those of the magnetic state, whose order, uneven filling of the orbitals or slight distortion can give a site a gradient or an asymmetry that the structure's symmetry forbids. An NQR line leaves out the hyperfine field of that order, which would split it.", "The remaining notes are on the crystal's structure and ground state.", "Rough estimates, from structures that learned potentials relaxed, put some other structures of this formula higher, and DFT didn't calculate them.", "Nearly all the compounds of Am from which the hull is built are copies of like elements' compounds, so a missing competing phase is likelier than usual.", "A partly filled 5f shell has several states in r²SCAN, and a calculation can end in one that is up to 0.1 eV per atom above the lowest, with another gap and another ranking of the magnetic orders. In our tests against measurement, r²SCAN bound trivalent americium too weakly, by about 0.8 eV for each Am atom, and tetravalent by 0.4. So it can make americium divalent where it really isn't.", "The ground state's moments on americium are the spins alone, without the orbital moments that spin–orbit coupling brings. In trivalent americium, the usual kind, the orbital moment cancels the spin, so americium may really have no moment.", "r²SCAN puts the filled 5f levels of americium too high and the empty ones too low, which can close a gap.", "r²SCAN+U can choose the wrong magnetic order, or give one to a crystal that really has none."], "caution": "Some of these results are doubtful; see the notes after them.", "structure": {"cell": {"a": 3.983, "c": 12.368}, "sites": [["La", "1a", 0, 0, 0], ["La", "1a", 0, 0, 0.2962], ["La", "1b", 0.5, 0.5, 0.5039], ["Cu", "1a", 0, 0, 0.6597], ["Cu", "1b", 0.5, 0.5, 0.1467], ["Am", "1b", 0.5, 0.5, 0.7941], ["O", "2c", 0.5, 0, 0.1458], ["O", "2c", 0.5, 0, 0.4014], ["O", "2c", 0.5, 0, 0.6595], ["O", "2c", 0.5, 0, 0.892]], "relaxed_in": "r²SCAN+U (U = 3 eV on Cu)", "starting_structure": "a guess, made by putting other elements into another crystal's structure, with its cell estimated from like compounds, by learned potentials and a fit to DFT's volumes"}, "values": {"sites": null}, "ground_state": {"method": "r²SCAN+U", "program": "dft", "energy_above_hull_meV_per_atom": 27, "magnetic_order": "antiferromagnetic"}, "notes_on_the_results": {"notes": ["The gradients are for atoms at rest. Vzz is the tensor's principal value of largest size, in 10²¹ V/m², and η its asymmetry. C_Q is the size of eQVzz/h, for ⁶³Cu, which has spin 3/2 and Q = −220 mb (Stone, IAEA, INDC(NDS)-0833, 2021). A site's number counts its element's sites in the structure's order. None is given as a value, since a gradient at Cu didn't settle.", "At Cu1, Vzz = −0.79 along c and η = 0.16, so ⁶³Cu has C_Q = 4.18 MHz and its NQR line at 2.10 MHz.", "The gradient at Cu2 didn't settle, since its Vzz of about +0.10 changes by 0.24 on a coarser mesh of k-points.", "By Löwdin's projections, Cu1's d orbitals hold 9.45 electrons, and dxy + dx²−y² − (dxz + dyz)/2 − dz² is −0.40, with z along the axis of Vzz. These counts move charge from anions to cations, so they compare only between sites with like neighbours, and to about 0.03 electron. A positive imbalance makes Vzz more positive, but uneven p orbitals, which aren't counted, often outweigh it.", "Vzz at other sites: La1 −4.06, La2 −2.70, La3 −0.86, Am −10.7, O1 +11.4, O2 +0.98, O3 +10.1, O4 +1.93. Vzz at Am is unsure, since the f shell may be partly filled, and this calculation can't be relied on for which of its orbitals are filled.", "At another element's site that isn't called unsure, a coarser mesh of k-points may change the gradient by up to a quarter, or by 0.04 × 10²¹ V/m² where it is small.", "The remaining notes are on the crystal's structure and ground state.", "The electrons with a U may settle in several states, and this is the lowest that a search found in this cell.", "The crystal comes out as a metal with its U, which suits insulators: a U favours moments, and an order of charges or orbitals that would open a gap can be missed."]}, "run_times": {"this_property": ["r²SCAN+U single point with electric field gradients, 2 runs (28 atoms, spin-polarised): 3.3 min (144 k-points) and 5.3 min (252 k-points) on 16 vCPUs (Intel Xeon).", "r²SCAN+U single point (28 atoms, 252 k-points, spin-polarised): 6.0 min on 16 vCPUs (Intel Xeon).", "Together these used 3.9 vCPU-hours."]}}